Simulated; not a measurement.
{"formula": "Mg2CrPd8", "space_group": "C2/m", "property": "magnetic ground state among collinear orders", "method": {"name": "r²SCAN", "program": "dft", "known_error": "On metals of V to Ni other than oxides and halides in our tests, it told rightly whether a magnet has a net moment or is an antiferromagnet in 82 of 96, made strong magnets' net moments 14% too large on average, and gave moments to 13 of 22 that have no magnetic order. Its competing phases and elements may have used any of our builds. Put on one zero, their energies agreed within 0.13 meV per atom in nine of ten, but about one magnetic run in fifty ended in another state."}, "notes": ["The moments are spins alone, and a site's is that within a sphere whose radius is about 0.4 of its atom's shortest bond.", "A label such as Pd1 counts that element's sites, in the structure's order.", "r²SCAN puts the magnetic metals Cr, Fe and Co too low in energy beside many of their compounds, so one that has been made can seem unstable, most of all where that element is among its competing phases.", "Plain r²SCAN's moments in the antiferromagnetic metals that we tested were about right where the measured ones are large, but 1 to 2 μB too high where those are about 2 μB or less. Plain r²SCAN also gives moments, small or large, to many metals that have no magnetic order."], "caution": "Some of these results are doubtful; see the notes after them.", "values": {"magnetic_order": "antiferromagnetic", "kind_of_order_is_decided_in_this_method": true, "net_moment_μB_per_formula_unit": 0.0, "site_moments_μB": {"Cr": [3.4, -3.4], "Pd1": [0.04, -0.04]}, "list_of_orders": [{"order": "the ground state's order (spins opposed in all of the Cr–Cr pairs at 4.01 Å, all at 6.16 Å and half at 7.28 Å)", "energy_meV_per_magnetic_atom": -24}, {"order": "spins opposed in all of the Cr–Cr pairs at 4.01 Å, none at 6.16 Å and half at 7.28 Å", "energy_meV_per_magnetic_atom": -21}, {"order": "parallel spins", "energy_meV_per_magnetic_atom": 0}, {"order": "spins opposed in none of the Cr–Cr pairs at 4.01 Å, all at 6.16 Å and all at 7.28 Å", "energy_meV_per_magnetic_atom": 14.0}]}, "structure": {"cell": {"a": 13.99, "b": 3.988, "c": 6.217, "beta": 106.49}, "sites": [["Mg", "4i", 0.2769, 0, 0.348], ["Cr", "2a", 0, 0, 0], ["Pd", "4i", 0.0944, 0, 0.4529], ["Pd", "4i", 0.179, 0, 0.912], ["Pd", "4i", 0.3612, 0, 0.8151], ["Pd", "4i", 0.4576, 0, 0.2724]], "relaxed_in": "r²SCAN", "starting_structure": "a calculated one from the Alexandria database"}, "ground_state": {"method": "r²SCAN", "program": "dft", "energy_above_hull_meV_per_atom": 29}, "notes_on_the_results": {"notes": ["By their coarse meshes of k-points, the list's energies can be several meV off.", "Spins are opposed in all of the Cr–Cr pairs at 3.99 Å. The spins form alternating (1 1 −1) layers, 3.3 Å apart.", "This is the lowest state found from six collinear starts. The list's distances and energies, per Cr, are from rougher runs with fewer k-points, on the structure relaxed from parallel spins. With the two compared states relaxed and with the full k-points, this state lies 34 meV per Cr below parallel spins. The list leaves out further states, from +16.2 up."]}}